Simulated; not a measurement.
{"formula": "CsNpPuO6", "space_group": "C2/m", "property": "magnetic ordering temperature, exchange couplings and magnons", "method": {"name": "r²SCAN+U (U = 1 eV on Np and 1 eV on Pu) fit to collinear orders' energies, with a classical Monte Carlo", "program": "The DFT code and UppASD 6.0.2", "known_error": "Our tests had too few crystals with such spins to give its error."}, "notes": ["Because of the f moments of Np and Pu, none of the figures below is given as a value.", "The couplings are from the energies of collinear orders, with the relaxed crystal held. 25 runs were made, in cells of up to 36 atoms. The k-meshes have 15 to 27 points.", "The Curie–Weiss temperature is much rougher than an ordering temperature, and can have the wrong sign where couplings compete.", "With a U the couplings and magnons may still be too strong. Classical spins order too low, which can hide that in the temperature.", "An element's sites are numbered as they come in the structure.", "The remaining notes are on the crystal's structure and ground state.", "The ground state's moments on neptunium and plutonium are the spins alone, without the orbital moments that spin–orbit coupling brings. The real moments on neptunium and plutonium, and their order, may be quite different, or they may vanish.", "An order of f orbitals can distort a crystal far more here than it really does.", "With spin–orbit coupling a gap in r²SCAN+U is usually too narrow, so it needn't be nearer the real one than the gap without.", "r²SCAN+U can choose the wrong magnetic order, or give one to a crystal that really has none."], "structure": {"cell": {"a": 13.633, "b": 7.791, "c": 7.936, "beta": 125.45}, "sites": [["Cs", "4i", 0.379, 0, 0.6398], ["Np", "2a", 0, 0, 0], ["Np", "2c", 0, 0, 0.5], ["Pu", "4e", 0.25, 0.25, 0], ["O", "4i", 0.0634, 0, 0.2934], ["O", "4i", 0.3191, 0, 0.0705], ["O", "8j", 0.12, 0.1812, 0.6685], ["O", "8j", 0.1253, 0.194, 0.063]], "relaxed_in": "r²SCAN+U (U = 1 eV on Np and 1 eV on Pu)", "starting_structure": "a calculated one from the Alexandria database"}, "values": {"curie_temperature_K": null}, "ground_state": {"method": "r²SCAN+U", "program": "dft", "energy_above_hull_meV_per_atom": 51, "magnetic_order": "ferrimagnetic"}, "notes_on_the_results": {"notes": ["They are fitted to E = −Σ J e·e over pairs of unit vectors, so a positive J favours parallel spins. There are 16 couplings, out to 7.9 Å, which take in those of longer bonds. Of the couplings, 10 are too small to tell from none, and taken as none. The fit has no separate term for 2 bonds within that reach, the shortest at 7.85 Å, so their couplings are either missing or taken in by others. The fit misses the energies by 0.11 meV per spin, where those energies span 14 meV per spin. With only 7 of the couplings it misses by 0.23, so the others may be standing in for something else, and the results are rough. The spins are Np2 1.0, Np1 1.0 and Pu 3.0 μB, by the orders' net moments. Spin–orbit coupling is left out, and the functional describes the f moments of Np and Pu badly, so what follows may be far from the truth.", "The chief couplings in meV, each with the first atom's number of such neighbours and how their spins lie: Pu–Pu +10.1 (2 at 3.90 Å, parallel), +0.5 (2 at 7.79 Å, parallel); Np1–Pu −1.3 (4 at 3.93 Å, opposed); Np2–Pu −0.20 (4 at 3.93 Å, parallel); Np2–Np1 −2.3 (2 at 3.97 Å, opposed); Np1–Np1 +0.32 (4 at 7.85 Å, parallel).", "All of one atom's couplings add up to: Np2 +3.80, Np1 +11.1, Pu +23.4 meV. In such a sum each counts as positive where it favours this order. In the model, parallel spins lie 4.9 meV per spin above this order, with the structure held.", "In the model this order is stable against every small turn, so no spiral, canting or other order lies lower.", "In a classical Monte Carlo (UppASD) it orders at 27 K, against 85 K in mean field. Near its ordering temperature its more weakly coupled spins have lost most of their order, which loosens the ties among the rest. So that temperature is from a second Monte Carlo, on a larger sample that is shaped for the stiffness left there. It is only an estimate, and may be the temperature at which the order spreads across one of that sample's layers. The Curie–Weiss temperature is +65 K for these classical spins. In a ferrimagnet the Curie–Weiss temperature describes only the susceptibility far above the transition, and says little about the transition itself.", "Magnons, by UppASD's linear spin-wave theory without anisotropy: their band is 28 meV wide, and the stiffness D of ħω = Dq² is 36 meV Å², the geometric mean of three principal values that run from 8.1 to 130. That is an exchange stiffness A of 0.25 pJ/m.", "With the same couplings, quantum spins that all had one S would have mean-field and Curie–Weiss temperatures (S + 1)/S times as large as these classical ones. But the model's moments differ in size, and if the real spins do too, no such factor holds.", "The remaining notes are on the crystal's structure and ground state.", "The crystal's relaxation began in space group Imma with 18 atoms in the primitive cell, and didn't keep that symmetry."]}, "run_times": {"this_property": ["r²SCAN+U single point, 4 runs (18 atoms, 3×3×3 k-mesh, spin-polarised): 80 s to 2.1 min each on 4 vCPUs (Intel Xeon), summing to 6.9 min.", "r²SCAN+U single point, 21 runs (spin-polarised): from 66 s (18 atoms, 3×3×3 k-mesh) to 4.8 min (36 atoms, 18 k-points) on 16 vCPUs (Intel Xeon), summing to 56 min.", "UppASD, classical Heisenberg Monte Carlo temperature scan with the model's ground state and spin waves (4 spins and 16 couplings per cell, supercells of some thousands of spins): 15 s on 16 vCPUs (Intel Xeon).", "UppASD, classical Heisenberg Monte Carlo temperature scan on a larger sample (a supercell of some tens of thousands of spins): 82 s on 16 vCPUs (Intel Xeon).", "Together these used 16 vCPU-hours."]}}